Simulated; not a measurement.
{"formula": "PbMnPa2O8", "space_group": "Cmmm", "property": "magnetic ground state among collinear orders", "method": {"name": "r²SCAN", "program": "dft", "known_error": "On insulators without a U in our tests, it told rightly whether a magnet has a net moment or is an antiferromagnet in 124 of 135, missed measured ordered moments by 0.4 μB on average, and gave an order to 9 of 22 that really have none. Its competing phases and elements may have used any of our builds. Put on one zero, their energies agreed within 0.13 meV per atom in nine of ten, but about one magnetic run in fifty ended in another state."}, "notes": ["The moments are spins alone, and a site's is that within a sphere whose radius is about 0.4 of its atom's shortest bond.", "A label such as O1 counts that element's sites, in the structure's order.", "The values with spin–orbit coupling rest on a further run, with no atom moved and the spins started along c. All the others leave it out.", "Few compounds of Pa have been made, so a missing competing phase is likelier than usual."], "caution": "Some of these results are doubtful; see the notes after them.", "structure": {"cell": {"a": 6.931, "b": 7.311, "c": 6.936}, "sites": [["Pb", "2a", 0, 0, 0], ["Mn", "2d", 0, 0, 0.5], ["Pa", "4l", 0, 0.5, 0.2582], ["O", "4i", 0, 0.3219, 0], ["O", "4j", 0, 0.3186, 0.5], ["O", "8o", 0.187, 0, 0.2913]], "relaxed_in": "r²SCAN", "starting_structure": "a calculated one from the Alexandria database"}, "values": {"magnetic_order": "antiferromagnetic", "kind_of_order_is_decided_in_this_method": true, "net_moment_μB_per_formula_unit": 0.0, "site_moments_μB": {"Pb": [0.12, -0.12], "Mn": [3.25, -3.25], "O1": [0.05, -0.05], "O2": [0.03, -0.03], "O3": [0.12, -0.12]}, "with_spin_orbit": {"sizes_of_spin_moments_μB": {"Mn": 3.25}}, "without_it_on_the_same_k_points": {"sizes_of_spin_moments_μB": {"Mn": 3.25}}, "list_of_orders": [{"order": "the ground state's order (spins opposed in all of the Mn–Mn pairs at 5.04 Å, none at 6.94 Å and none at 7.31 Å)", "energy_meV_per_magnetic_atom": -18.7}, {"order": "spins opposed in half of the Mn–Mn pairs at 5.04 Å, none at 6.94 Å and all at 7.31 Å", "energy_meV_per_magnetic_atom": -15.6}, {"order": "spins opposed in half of the Mn–Mn pairs at 5.04 Å, half at 6.94 Å and all at 7.31 Å", "energy_meV_per_magnetic_atom": -15.5}, {"order": "spins opposed in half of the Mn–Mn pairs at 5.04 Å, half at 6.94 Å and none at 7.31 Å", "energy_meV_per_magnetic_atom": -8.0}, {"order": "parallel spins", "energy_meV_per_magnetic_atom": 0}]}, "ground_state": {"method": "r²SCAN", "program": "dft", "energy_above_hull_meV_per_atom": 208}, "notes_on_the_results": {"notes": ["By their coarse meshes of k-points, the list's energies can be several meV off.", "Spins are opposed in all of the Mn–Mn pairs at 5.04 Å and in none at 6.93 Å. The spins form alternating (010) layers, 3.7 Å apart.", "This is the lowest state found from eight collinear starts. The list's distances and energies, per Mn, are from rougher runs with fewer k-points, on the structure relaxed from parallel spins. With the two compared states relaxed and with the full k-points, this state lies 19.4 meV per Mn below parallel spins. The list leaves out further states, from +70 up.", "Without a U, the gap in r²SCAN of a compound with moments on an open d shell can be several times too narrow."]}}